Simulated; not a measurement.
{"material": "amorphous Sn₅₃Zn₃₀In₁₇ oxide", "nominal_atomic_percent": {"In": 6.5, "O": 61.76, "Sn": 20.27, "Zn": 11.47}, "how_its_cells_were_made": "The learned potential PET-MAD-S 1.6 cooled 6 melts of about 99 atoms (starting temperature 3300 to 4000 K) at 73 to 88 K/ps, with its pressure corrected to DFT's, to 45% of their starting temperature, and then to 300 K in a few ps. VASP, in r²SCAN+rVV10 without spin, then relaxed each glass's atoms and volume at 0 K. Springs kept the hot anions from pairing. So fast a quench leaves more disorder than a real glass has, and the composition may really crystallise or unmix.", "cells": 6, "density": {"method": "The volume that VASP's r²SCAN+rVV10 gave after the learned potential's quench.", "known_error": "It was 4% from the measured density (root mean square) in 45 oxide glasses and dense films.", "g_per_cm3": 6.45}, "thermal_conductivity": {"method": "Calculated by the harmonic theory of Allen and Feldman, in r²SCAN+rVV10 without spin, by our plane-wave PAW DFT code. That relaxed each cell's atoms again at its volume, to 0.003 eV/Å, and found its force constants by perturbation theory, at 500 eV and Γ. They were interpolated to 4×4×4 wavevectors, with the long-ranged forces of the Born charges. A mode's diffusivity sums its couplings to the others by the heat flux, and we gave that sum's delta function a Gaussian's standard deviation of 0.99 to 1.1 meV, which is four spacings of the lower half of the modes. The modes have Bose–Einstein statistics, and the structure is frozen at every temperature. Anharmonicity, the long free paths of sound waves, any electrons' heat and a film's interfaces are left out.", "known_error": "It usually reads low, and it failed its check on films. For about 55 bulk oxide glasses at room temperature, it gave a median 0.8 of the measured value, and 0.65 to 1.1 for eight in ten. About a quarter of those were measured as diffusivities, which we multiplied by our own heat capacities. For 19 oxide and nitride films the median was 0.8 too, but that range was 0.5 to 1.6, and it predicted the changes between one laboratory's films no better than assuming none. In–Zn and In–Ga–Zn oxides read 0.45 to 0.75, and no oxide of Hf or Zr could be checked. Other temperatures are nearly unchecked, and the cold values can be much lower still, as Si₃N₄'s was at 100 K.", "numerical_tests": "In tests on three to fourteen oxide cells each, other k-points, a higher cutoff or HSE06 moved the value at 300 K by under 2%. Twice the atoms moved Al₂O₃'s by 2%, and SiO₂'s by −1 ± 8%. VASP's force constants, with our own sum, agreed within 3% in two cells.", "at_300_k_w_per_m_k": 0.799, "its_standard_error_over_the_cells": 0.02, "by_cell_at_300_k_w_per_m_k": {"1": 0.789, "2": 0.785, "3": 0.823, "4": 0.88, "5": 0.762, "6": 0.757}, "thermal_diffusivity_at_300_k_mm2_per_s": 0.315, "by_temperature_w_per_m_k": {"100 K": 0.442, "150 K": 0.584, "200 K": 0.682, "250 K": 0.751, "300 K": 0.799, "400 K": 0.858, "500 K": 0.89, "600 K": 0.909}}, "minimum_thermal_conductivity": {"method": "Cahill and Pohl's formula, for comparison, with the speeds of sound from Voigt's averages of VASP's r²SCAN+rVV10 elastic constants. For those a learned potential proposed how the ions follow a strain.", "known_error": "For about 75 oxides and nitrides, the value at 300 K was a median 1.0 times the measured one, and 0.7 to 1.6 for eight in ten. Such cells' Young's moduli average about a fifth under the measured ones, so the speeds are probably a tenth low.", "longitudinal_and_transverse_speeds_km_per_s": [5.08, 2.55], "at_300_k_w_per_m_k": 0.93, "at_high_temperature_w_per_m_k": 1.0}, "thermodynamics": {"method": "Our harmonic sums over the same r²SCAN+rVV10 modes of our DFT code, at constant volume.", "known_error": "They weren't checked against measurements. They leave out anharmonicity, expansion, the glass transition and the configurational entropy.", "heat_capacity_j_per_g_k": {"100 K": 0.174, "150 K": 0.253, "200 K": 0.315, "250 K": 0.361, "300 K": 0.394, "400 K": 0.436, "500 K": 0.459, "600 K": 0.474}, "vibrational_entropy_at_300_k_j_per_k_and_mole_of_atoms": 21.1, "zero_point_energy_mev_per_atom": 64.7}, "vibrations": {"method": "Our sums over the same harmonic r²SCAN+rVV10 modes and Allen–Feldman diffusivities of our DFT code, with the cells pooled. A participation ratio is 1 where all atoms share a mode's energy equally.", "known_error": "They weren't checked against measurements. In four cells of various glasses, VASP's wavenumbers agreed within about 5 cm⁻¹ (root mean square). So small a cell describes the lowest band poorly, and overstates a localised mode's participation ratio.", "columns": ["per cent of the modes", "their mean diffusivity in mm²/s", "per cent of the conductivity at 300 K", "their mean participation ratio at Γ", "per cent of the infrared intensity at Γ, by the Born charges of every cell"], "by_wavenumber_per_cm": {"0 to 50": [1.8, 0.847, 6.2, 0.14, 0.2], "50 to 100": [8.5, 0.467, 16.2, 0.26, 1.2], "100 to 150": [11.3, 0.401, 18.0, 0.32, 2.1], "150 to 200": [10.0, 0.372, 14.4, 0.38, 4.8], "200 to 250": [9.4, 0.318, 11.1, 0.4, 6.2], "250 to 300": [8.0, 0.234, 6.7, 0.38, 7.9], "300 to 350": [5.9, 0.2, 4.0, 0.31, 8.7], "350 to 400": [5.4, 0.197, 3.4, 0.24, 10.5], "400 to 450": [5.9, 0.234, 4.1, 0.24, 13.3], "450 to 500": [6.2, 0.256, 4.3, 0.26, 11.9], "500 to 550": [6.1, 0.257, 3.9, 0.25, 10.7], "550 to 600": [6.2, 0.238, 3.3, 0.24, 9.2], "600 to 650": [5.3, 0.206, 2.2, 0.21, 5.1], "650 to 700": [5.0, 0.165, 1.5, 0.17, 4.2], "700 to 750": [3.1, 0.094, 0.5, 0.09, 2.4], "750 to 800": [1.6, 0.032, 0.1, 0.04, 1.1], "800 to 850": [0.3, 0.009, 0.0, 0.02, 0.3]}}, "dielectric_response": {"method": "Perturbation theory in r²SCAN+rVV10 by our DFT code, on a shifted 2×2×2 mesh, with the ions' part from the harmonic modes at Γ. One soft mode can dominate that part in a cell, so these are medians over every cell.", "known_error": "These weren't themselves checked against measurements. In 356 oxide cells both constants were a median 2% above those of a method in VASP, whose static constant erred by about 25% against measured oxides. That one was 1.6 to 1.8 times too high for five of nine films with much La or Zr, and only 0.4 to 0.6 of the four highest measured constants, those of Nb₂O₅, SrTa₂O₆, LaLuO₃ and a bismuth borate.", "electronic_dielectric_constant": 4.29, "static_dielectric_constant": 15.5, "mean_born_charges_e": {"In": 3.31, "O": -2.08, "Sn": 4.03, "Zn": 2.19}}, "run_times": ["r²SCAN+rVV10 relaxation, perturbation theory with a field and Allen–Feldman sums in our DFT code, 6 runs (97 to 102 atoms): 606 to 994 s each on 16 vCPUs (AMD EPYC, Intel Xeon)."]}